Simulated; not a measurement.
{"material": "amorphous SiO₂/largely crystalline HfO₂ with an oxide layer of 75% Ba and 25% Ag", "family": "dipole layers between amorphous silica and largely crystalline hafnia", "design": {"dopant": "Ba", "codopant": "Ag", "share": 25}, "added_cations_1e14_per_cm2": {"Ag": 1.81, "Ba": 5.44}, "method": "Learned potentials made this structure. NEP89 quenched the two films, and PET-MAD relaxed them, and then, with every mass set to 25 u, melted the middle of the stack at 5000 K, held it at 3200 K for 4.5 ps, cooled it to 1400 K in 9 ps and then to 100 K, and relaxed it. r²SCAN at 500 eV (PAW, Γ point, dipole correction) then relaxed it for up to 12 steps, towards 0.12 eV/Å. Atoms tagged 0 stayed where the potentials put them, and those tagged 2 moved as one body. The undoped stacks' and crystalline oxides' values were calculated beforehand in the DFT code, with the same PAW files. A threshold shift is the vacuum step of a blank, which is the same stack with a layer of HfO₂, less this stack's.", "check_against_measurements": "This method missed its check: for six elements, differences between mean shifts were 0.32 V off, where 0.25 was allowed and predicting no change gives 0.44. That supports a large change's direction, and not its size. The other quantities are unchecked. No measured shift was compared for Ag. No measured shift was compared for Ba.", "limits": "There is no silicon channel, gate metal or fixed charge, and the layer was put at the interface by hand. The potentials have no explicit long-range electrostatics. PET-MAD's energies favour large dipoles more than r²SCAN's do, so it probably exaggerates differences between layers. The slab's free faces can set its gap. The melt's height is fixed by an assumed volume for each oxide, which the added thickness mostly repeats.", "note": "This is one small glass. Its step scatters from glass to glass by 0.6 to 1.2 V, depending on the layer, so only the mean of many is a prediction. A state's shares are as the DFT code divides it among the atoms, and another division would give other shares.", "zero_of_the_shifts": "The blank only adds HfO₂ to HfO₂, which should shift nothing, yet its vacuum step lies 0.26 ± 0.05 V from that of the stack with no layer, for an unknown cause. So the zero of these shifts is unsure by about that much, and those from the blank were mostly more negative than the measured ones.", "threshold_shift_of_all_cells_V": {"mean": -1.365, "standard_error": 0.095, "cells": 126, "mean_from_the_stack_with_no_layer": -1.102}, "r2SCAN": {"vacuum_step_hafnia_less_silica_eV": -1.052, "slab_gap_eV": 3.109, "highest_filled_state_shares": {"O": 0.54, "Si": 0.03, "Hf": 0.0, "Ba": 0.01, "Ag": 0.42}, "lowest_empty_state_shares": {"O": 0.5, "Si": 0.05, "Hf": 0.09, "Ba": 0.17, "Ag": 0.18}, "threshold_shift_V": -0.214, "largest_force_left_eV_per_angstrom": 0.103, "dopants": {"Ag": {"effective_coordination_number": 2.44, "oxygen_bond_angstrom": 2.137, "share_of_its_oxygens_on_Si": 1.0, "share_of_its_oxygens_on_Hf": 0.0}, "Ba": {"effective_coordination_number": 5.57, "oxygen_bond_angstrom": 2.722, "share_of_its_oxygens_on_Si": 0.65, "share_of_its_oxygens_on_Hf": 0.48}}, "Si_O_Si_bridges": 41, "oxygens_on_one_Si": 14, "O_O_bonds": 0}, "structure_from_the_learned_potentials": {"cell_angstrom": [10.5, 10.5, 29.0], "elements": "O O Si O O O O O O Si Si O Si Si Si O O O Si O O O Si O O O Si Si O O Si O O O Si O Si O O Si O O O O O Si O Si O Si Si O O Si Si Si O O O O O Si O O O O Si Si O O O O Hf O O Hf Hf O O Hf O O O Hf O O O O O O O O O Hf O O O Hf Hf O O Hf O Hf O O Hf O Hf O Hf O O O Hf O Hf Hf O O O O O Hf Hf O Hf Hf Hf Hf O O O O O O Hf O O O O Hf O O O Ba Ba O O O O Ba Ag Ba Ag Ba O Ba O", "tags": "011110111000001011111011111000010110111000100010011000110110111011010101211221211111222112112222112221111222212121111222221121121111112211222222111111111111111", "positions_angstrom": [[4.499, 5.243, 7.893], [1.711, 2.684, 9.763], [6.771, 5.362, 11.167], [7.673, 1.43, 12.103], [2.588, 9.279, 12.043], [5.368, 9.921, 7.723], [7.75, 6.639, 10.867], [3.229, 1.056, 10.925], [9.958, 5.379, 10.521], [0.792, 3.009, 8.544], [7.914, 2.068, 6.269], [8.447, 5.785, 8.403], [2.76, 0.124, 5.529], [0.438, 2.083, 5.759], [8.975, 6.505, 9.777], [2.792, 8.955, 5.116], [5.565, 5.535, 10.165], [9.728, 7.903, 9.503], [4.432, 10.153, 15.398], [10.292, 8.475, 11.97], [2.981, 9.456, 15.573], [0.823, 3.657, 5.374], [6.125, 8.857, 13.156], [6.391, 0.846, 9.772], [8.815, 10.22, 10.404], [7.707, 4.044, 10.821], [3.01, 2.654, 10.675], [3.788, 9.513, 7.917], [1.086, 4.467, 7.825], [6.609, 2.054, 5.264], [2.963, 7.455, 5.946], [4.243, 3.338, 9.869], [4.731, 3.863, 5.639], [9.768, 1.033, 13.795], [4.212, 4.974, 9.462], [4.02, 1.155, 5.111], [5.153, 6.118, 13.64], [5.205, 10.008, 13.891], [6.606, 9.604, 11.79], [8.201, 5.135, 6.946], [9.337, 1.757, 5.516], [6.716, 5.608, 6.377], [9.838, 3.004, 11.879], [8.079, 3.522, 6.973], [2.84, 0.066, 7.148], [6.01, 0.874, 8.139], [2.898, 5.634, 9.992], [5.057, 2.26, 5.797], [9.622, 5.495, 6.176], [9.323, 3.859, 10.582], [8.961, 2.118, 12.936], [3.342, 8.028, 7.424], [1.396, 0.926, 5.069], [5.08, 5.308, 6.364], [2.514, 10.074, 10.666], [9.082, 3.955, 15.282], [7.493, 1.018, 7.46], [3.621, 5.697, 13.816], [5.237, 7.551, 12.832], [1.676, 6.366, 5.963], [6.139, 5.139, 12.687], [7.397, 0.244, 10.94], [9.791, 3.092, 9.249], [4.261, 6.503, 5.566], [3.47, 9.484, 9.495], [8.613, 3.079, 16.596], [0.707, 5.04, 6.313], [10.084, 9.16, 10.561], [0.707, 1.94, 7.341], [2.945, 3.286, 12.147], [5.08, 1.998, 7.41], [7.508, 4.846, 18.287], [9.072, 4.73, 22.392], [5.577, 7.537, 19.923], [8.562, 5.501, 15.453], [3.82, 2.143, 23.498], [7.32, 2.144, 23.5], [3.413, 5.161, 18.09], [5.569, 6.092, 23.873], [2.143, 8.976, 18.773], [1.988, 10.276, 20.288], [3.742, 7.785, 18.159], [0.382, 5.052, 18.272], [7.506, 7.152, 15.849], [0.316, 8.866, 22.116], [9.073, 3.288, 23.922], [3.82, 8.866, 22.113], [2.083, 2.287, 20.213], [7.434, 10.126, 18.289], [3.824, 6.144, 21.914], [7.295, 8.455, 14.214], [8.266, 3.157, 14.024], [7.314, 8.865, 22.115], [9.064, 9.978, 22.399], [7.318, 6.146, 21.914], [9.065, 0.844, 23.872], [2.061, 5.035, 20.315], [0.319, 6.411, 19.8], [5.568, 9.982, 22.402], [7.324, 3.616, 22.106], [2.069, 3.285, 23.916], [9.297, 8.971, 18.385], [0.466, 2.515, 18.213], [2.033, 3.739, 18.77], [9.16, 4.985, 20.262], [0.32, 6.146, 21.913], [5.572, 4.732, 22.391], [5.568, 0.847, 23.879], [0.317, 7.389, 23.502], [4.36, 1.295, 15.424], [3.818, 7.39, 23.502], [5.572, 10.2, 20.233], [9.064, 8.534, 23.927], [5.498, 5.038, 20.213], [9.221, 3.816, 18.467], [2.117, 7.529, 20.158], [7.191, 6.22, 19.699], [0.318, 2.143, 23.496], [2.068, 6.09, 23.869], [3.822, 3.614, 22.104], [2.068, 0.843, 23.869], [0.316, 0.895, 21.913], [0.564, 7.785, 18.18], [7.283, 0.927, 19.843], [7.314, 7.39, 23.503], [9.196, 10.219, 20.221], [0.329, 1.138, 19.798], [2.068, 9.977, 22.397], [5.505, 8.967, 18.427], [3.867, 6.331, 19.769], [5.554, 9.486, 16.391], [0.444, 10.313, 18.188], [5.747, 2.098, 19.348], [8.966, 7.452, 19.651], [3.826, 0.895, 21.915], [2.068, 8.533, 23.925], [3.89, 1.252, 19.716], [3.765, 10.275, 18.378], [7.315, 0.896, 21.916], [0.32, 3.615, 22.102], [5.565, 8.537, 23.931], [2.072, 4.729, 22.391], [9.068, 6.092, 23.871], [5.571, 3.29, 23.917], [6.829, 7.372, 17.764], [5.465, 3.705, 17.293], [2.587, 6.698, 16.037], [8.884, 2.207, 19.635], [0.942, 10.013, 10.097], [3.361, 2.424, 18.036], [5.785, 6.233, 15.145], [7.856, 0.252, 15.579], [1.462, 3.569, 13.534], [1.912, 6.749, 11.834], [0.867, 10.226, 13.103], [1.713, 1.3, 16.11], [0.188, 3.872, 15.125], [5.08, 2.184, 13.029], [8.882, 8.582, 16.464]]}, "structure_after_r2SCAN": {"cell_angstrom": [10.5, 10.5, 29.0], "elements": "O O Si O O O O O O Si Si O Si Si Si O O O Si O O O Si O O O Si Si O O Si O O O Si O Si O O Si O O O O O Si O Si O Si Si O O Si Si Si O O O O O Si O O O O Si Si O O O O Hf O O Hf Hf O O Hf O O O Hf O O O O O O O O O Hf O O O Hf Hf O O Hf O Hf O O Hf O Hf O Hf O O O Hf O Hf Hf O O O O O Hf Hf O Hf Hf Hf Hf O O O O O O Hf O O O O Hf O O O Ba Ba O O O O Ba Ag Ba Ag Ba O Ba O", "tags": "011110111000001011111011111000010110111000100010011000110110111011010101211221211111222112112222112221111222212121111222221121121111112211222222111111111111111", "positions_angstrom": [[4.499, 5.243, 7.893], [1.732, 2.724, 9.756], [6.86, 5.493, 11.111], [7.865, 1.462, 11.979], [2.608, 9.289, 12.012], [5.368, 9.921, 7.723], [7.814, 6.765, 10.775], [3.275, 1.059, 10.832], [10.021, 5.47, 10.447], [0.792, 3.009, 8.544], [7.914, 2.068, 6.269], [8.447, 5.785, 8.403], [2.76, 0.124, 5.529], [0.438, 2.083, 5.759], [9.038, 6.587, 9.696], [2.792, 8.955, 5.116], [5.61, 5.556, 10.154], [9.799, 7.961, 9.357], [4.58, 10.562, 15.147], [10.286, 8.538, 11.837], [3.123, 9.892, 15.359], [0.823, 3.657, 5.374], [6.217, 9.045, 13.037], [6.418, 0.915, 9.753], [8.901, 10.293, 10.197], [7.773, 4.147, 10.822], [3.063, 2.651, 10.62], [3.788, 9.513, 7.917], [1.086, 4.467, 7.825], [6.609, 2.054, 5.264], [2.963, 7.455, 5.946], [4.312, 3.331, 9.826], [4.731, 3.863, 5.639], [9.952, 1.198, 13.708], [4.258, 4.971, 9.461], [4.02, 1.155, 5.111], [5.285, 6.314, 13.583], [5.339, 10.286, 13.654], [6.777, 9.622, 11.636], [8.201, 5.135, 6.946], [9.337, 1.757, 5.516], [6.716, 5.608, 6.377], [9.97, 3.129, 11.793], [8.079, 3.522, 6.973], [2.84, 0.066, 7.148], [6.01, 0.874, 8.139], [2.94, 5.594, 10.021], [5.057, 2.26, 5.797], [9.622, 5.495, 6.176], [9.376, 3.96, 10.521], [9.106, 2.21, 12.812], [3.342, 8.028, 7.424], [1.396, 0.926, 5.069], [5.08, 5.308, 6.364], [2.566, 10.087, 10.633], [9.129, 4.143, 15.045], [7.493, 1.018, 7.46], [3.778, 5.818, 13.738], [5.295, 7.744, 12.782], [1.676, 6.366, 5.963], [6.29, 5.345, 12.654], [7.516, 0.298, 10.819], [9.786, 3.126, 9.214], [4.261, 6.503, 5.566], [3.517, 9.439, 9.496], [8.64, 3.373, 16.411], [0.707, 5.04, 6.313], [10.141, 9.218, 10.42], [0.707, 1.94, 7.341], [3.058, 3.297, 12.084], [5.08, 1.998, 7.41], [7.797, 5.446, 17.862], [9.295, 5.214, 22.072], [5.781, 8.022, 19.688], [8.678, 5.709, 15.088], [4.044, 2.627, 23.178], [7.544, 2.628, 23.18], [3.627, 5.628, 17.785], [5.793, 6.576, 23.553], [2.36, 9.45, 18.479], [2.192, 10.759, 19.973], [3.968, 8.25, 17.891], [0.588, 5.516, 17.945], [7.722, 7.388, 15.686], [0.54, 9.351, 21.796], [9.296, 3.772, 23.602], [4.043, 9.35, 21.794], [2.298, 2.775, 19.901], [7.66, 10.57, 17.984], [4.048, 6.628, 21.594], [7.375, 8.656, 14.106], [8.317, 3.24, 13.849], [7.538, 9.349, 21.795], [9.288, 10.463, 22.08], [7.542, 6.63, 21.594], [9.289, 1.328, 23.552], [2.277, 5.506, 19.993], [0.548, 6.865, 19.481], [5.791, 10.466, 22.083], [7.548, 4.1, 21.786], [2.293, 3.769, 23.596], [9.526, 9.409, 18.098], [0.667, 2.982, 17.907], [2.251, 4.199, 18.446], [9.37, 5.436, 19.935], [0.544, 6.63, 21.593], [5.796, 5.216, 22.071], [5.792, 1.331, 23.559], [0.54, 7.873, 23.183], [4.569, 1.694, 15.118], [4.042, 7.874, 23.182], [5.809, 10.692, 19.933], [9.288, 9.018, 23.607], [5.737, 5.502, 19.868], [9.429, 4.285, 18.164], [2.334, 8.006, 19.858], [7.395, 6.708, 19.382], [0.542, 2.627, 23.176], [2.291, 6.574, 23.549], [4.046, 4.098, 21.784], [2.292, 1.328, 23.55], [0.54, 1.379, 21.593], [0.79, 8.24, 17.89], [7.514, 1.401, 19.528], [7.538, 7.874, 23.184], [9.412, 10.69, 19.908], [0.54, 1.611, 19.484], [2.291, 10.461, 22.078], [5.71, 9.433, 18.181], [4.085, 6.796, 19.457], [5.684, 9.916, 16.157], [0.646, 10.773, 17.876], [5.982, 2.568, 19.02], [9.192, 7.915, 19.368], [4.05, 1.379, 21.595], [2.292, 9.017, 23.605], [4.115, 1.74, 19.398], [3.983, 10.74, 18.111], [7.539, 1.38, 21.596], [0.544, 4.099, 21.782], [5.789, 9.021, 23.612], [2.296, 5.213, 22.071], [9.292, 6.576, 23.551], [5.794, 3.774, 23.597], [6.973, 7.838, 17.525], [5.693, 4.15, 16.955], [2.838, 7.202, 15.779], [9.104, 2.686, 19.353], [1.017, 10.053, 10.015], [3.574, 2.878, 17.722], [5.922, 6.48, 15.078], [7.928, 0.556, 15.382], [1.549, 3.781, 13.357], [1.906, 6.79, 11.775], [0.924, 10.259, 13.044], [1.817, 1.705, 15.798], [0.224, 3.992, 14.912], [5.378, 2.57, 12.807], [9.071, 8.862, 16.225]]}, "run_times": ["melt and quench of 2 cells with the learned potential PET-MAD, 64 runs (159 atoms): 2,078 to 5,082 s each on 4 vCPUs (AMD EPYC, Intel Xeon).", "r²SCAN relaxation, 126 runs (159 atoms): 127 to 819 s each on 16 vCPUs (AMD EPYC, Intel Xeon).", "HSE06 single point, 4 runs (159 atoms): 568 to 1,014 s each on 16 vCPUs (AMD EPYC, Intel Xeon)."]}